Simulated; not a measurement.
{"formula": "CsRbNpS3", "space_group": "C2/c", "property": "magnetic ground state among collinear orders", "method": {"name": "r²SCAN+rVV10", "program": "dft", "known_error": "On compounds of Ce, Yb and the actinides in our tests, it told rightly whether a magnet has a net moment or is an antiferromagnet in 29 of 41, and gave moments to 30 of 43 that have no magnetic order."}, "notes": ["The moments are spins alone, and a site's is that within a sphere whose radius is about 0.4 of its atom's shortest bond.", "A label such as S1 counts that element's sites, in the structure's order.", "The values with spin–orbit coupling rest on a further run, with no atom moved and the spins started along c. All the others leave it out. A small change in an actinide's spin doesn't show that the coupling matters little.", "A partly filled 5f shell has several states in r²SCAN, and a calculation can end in one that is up to 0.1 eV per atom above the lowest, with another gap and another ranking of the magnetic orders.", "The moments on neptunium are the spins alone, without the orbital moment, which opposes the spin and is usually as large or larger. The real moments on neptunium, and their order, may be quite different, or they may vanish.", "r²SCAN puts the filled 5f levels of neptunium too high and the empty ones too low, so the real gap may be much wider than r²SCAN's."], "caution": "Some of these results are doubtful; see the notes after them.", "values": {"magnetic_order": "ferromagnetic", "kind_of_order_is_decided_in_this_method": false, "net_moment_μB_per_formula_unit": 3.0, "magnetisation_T": 0.16, "site_moments_μB": {"Np": 2.86, "S1": -0.08, "S2": -0.07}, "with_spin_orbit": {"sizes_of_spin_moments_μB": {"Np": 2.7}, "net_spin_moment_μB_per_formula_unit": 2.88}, "without_it_on_the_same_k_points": {"sizes_of_spin_moments_μB": {"Np": 2.86}, "net_spin_moment_μB_per_formula_unit": 3.0}, "list_of_orders": [{"order": "spins opposed in none of the Np–Np pairs at 4.00 Å, all at 7.63 Å and half at 7.74 Å", "energy_meV_per_magnetic_atom": -0.3}, {"order": "parallel spins", "energy_meV_per_magnetic_atom": 0}, {"order": "spins opposed in none of the Np–Np pairs at 4.00 Å, none at 7.63 Å and all at 7.74 Å", "energy_meV_per_magnetic_atom": 0.1}, {"order": "spins opposed in 1/4 of the Np–Np pairs at 4.00 Å, none at 7.63 Å and 3/4 at 7.74 Å", "energy_meV_per_magnetic_atom": 8.3}, {"order": "spins opposed in all of the Np–Np pairs at 4.00 Å, none at 7.63 Å and all at 7.74 Å", "energy_meV_per_magnetic_atom": 34}]}, "structure": {"cell": {"a": 7.63, "b": 15.776, "c": 7.261, "beta": 103.45}, "sites": [["Cs", "4e", 0, 0.2499, 0.25], ["Rb", "4e", 0, 0.5871, 0.25], ["Np", "4e", 0, 0.947, 0.25], ["S", "4e", 0, 0.787, 0.25], ["S", "8f", 0.2132, 0.0452, 0.5068]], "relaxed_in": "r²SCAN+rVV10", "starting_structure": "a calculated one from the Alexandria database"}, "ground_state": {"method": "r²SCAN+rVV10", "program": "dft", "energy_above_hull_meV_per_atom": 96}, "notes_on_the_results": {"notes": ["By their coarse meshes of k-points, the list's energies can be several meV off.", "The magnetic order is undecided, since the lowest states are too close to rank with confidence. One of them has opposed spins and no net moment, and the values are for another.", "This is the lowest state found from 11 collinear starts. The list's distances and energies, per Np, are from rougher runs with fewer k-points, on the structure relaxed from parallel spins. With the full k-points, and relaxed only where that promised a gain, the best other state lies within 0.1 meV per Np of it. The list leaves out further states, from +16.7 up."]}}